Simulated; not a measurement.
{"formula": "Mn6Ge2B", "space_group": "P-62m", "property": "dilute substitutional solute", "of": {"solute": "Ag"}, "method": {"name": "r²SCAN supercell, relaxed in a fixed cell and corrected for its strain", "program": "dft", "known_error": "In pure non-magnetic metals, plain r²SCAN missed 22 measured heats of solution by 0.13 eV on average and up to 0.5, 32 changes of volume by 0.6 Å³ and up to 3.8, with transition metals' the worst, and 18 bindings with a vacancy by 0.07 eV and up to 0.2, and all three heats at saturation were 0.3 to 0.7 eV too high; no compound was checked; no magnet was checked in this functional."}, "notes": ["One atom of Ag took the place of one of Mn or Ge or B in a ferromagnetic supercell of 81 atoms that repeats every 9.5 Å, and the atoms were relaxed in the fixed cell. Each of four unlike sites was calculated.", "An element's sites are numbered in the order in which the structure lists them.", "The remaining notes are on the crystal's structure and ground state.", "r²SCAN can give a metal moments that are too large, or that the real one lacks, and can choose the wrong order.", "r²SCAN's large moments on Mn made several metals' volumes over 5% too large in our tests."], "structure": {"cell": {"a": 6.468, "c": 3.176}, "sites": [["Mn", "3f", 0.2347, 0, 0], ["Mn", "3g", 0.6109, 0, 0.5], ["Ge", "2c", "1/3", "2/3", 0], ["B", "1b", 0, 0, 0.5]], "relaxed_in": "r²SCAN", "starting_structure": "a guess, made by putting other elements into another crystal's structure, and relaxing or resizing it with learned potentials"}, "values": {"replaces": "Mn", "site": ["Mn", "3f", 0.2347, 0, 0], "heat_of_solution_from_its_element_eV": 1.22, "chemical_potential_of_the_replaced_atom_for_that_heat_from_its_element_eV": -0.09, "heat_of_solution_at_saturation_eV": 1.22, "change_of_volume_Å3_per_solute_atom": 6.3}, "ground_state": {"method": "r²SCAN", "program": "dft", "energy_above_hull_meV_per_atom": 21, "magnetic_order": "ferromagnetic"}, "notes_on_the_results": {"notes": ["Its heat of solution on Mn1 is 1.22 eV, counted from fcc Ag (space group Fm-3m). By these energies the host lies above a mixture of other phases, and so can't grow in equilibrium. The conditions that those would set stand in for its growth, and of them the one that favours the solute most is taken, with a chemical potential, counted from the element at 0 K, of −0.09 eV for Mn, in equilibrium with solid Mn₅Ge₂ from the Materials Project and solid Mn₅Ge₃ from the Materials Project. The heat would be 1.24 eV on Mn2, 1.65 eV on Ge and 2.72 eV on B, in the growth that favours each. So those differences needn't be site preferences. The Ag prefers the site of Mn1 to that of Ge by 0.54 eV where the host is grown poorest in Mn, and the site of Mn1 to that of Ge by 0.39 eV where it is poorest in Ge or B. None of the compounds of Ag that were calculated would form first in that growth, so the heat at saturation is the same. The higher the heat at saturation, the less dissolves. The host lies 21 meV per atom above its competing phases of other formulas, and is taken as level with them for the chemical potentials, which is a convention: setting them by the host and some of those phases could move a heat by many times that much.", "With the Ag on Mn1, relaxing moves the nearest atoms: 2 B by 0.14 Å outwards; 2 Ge by 0.11 Å outwards; 2 Mn by 0.05 Å outwards. The Ag ends 0.06 Å off the site, and as nearest neighbours has 2 B at 2.39 Å, 2 Ge at 2.60 Å and 6 Mn at 2.74 to 2.77 Å. By the cell's stress and the host's bulk modulus, each atom of Ag would swell the crystal by 6.3 Å³, or 49% of a mean atom's volume. The Ag has next to no moment. It changes the crystal's net moment by −2.74 μB.", "On Mn2 the Ag would change the volume by +6.0 Å³, has next to no moment, and has 4 Ge at 2.63 Å, 1 B at 2.75 Å and 6 Mn at 2.78 to 2.87 Å. On Ge it would change the volume by +10.9 Å³, has next to no moment, and has 9 Mn at 2.60 to 2.64 Å and 2 Ge at 3.08 Å. On B it would change the volume by +24.6 Å³, has a moment of 0.18 μB along the host's, and has 9 Mn at 2.49 to 2.62 Å.", "No site between the atoms was calculated. Each cell was relaxed again after the Ag had been pushed 0.3 Å off its place, so that no symmetry could hold it. That gained no more than 0.02 eV. A lower form may still have been missed. Zero-point motion and the entropy of vibrations are left out."]}, "run_times": {"this_property": ["Choice of a supercell: 2 s on 16 vCPUs (Intel Xeon).", "r²SCAN single point, 15 runs (spin-polarised): from 21 s (9 atoms, 1,350 k-points) to 7.0 min (81 atoms, 150 k-points) on 16 vCPUs, summing to 37 min.", "r²SCAN relaxation in a fixed cell, 12 runs (81 atoms, 3×3×3 k-mesh, spin-polarised): from 1.8 min to 8.2 min (both of those: 5 steps) on 16 vCPUs, summing to 45 min.", "Together these used 22 vCPU-hours.", "Its runs, timed or not, include those on the perfect crystal, but not any shared ones behind its elements' energies and its competing phases."]}}